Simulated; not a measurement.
{"formula": "Ba3Y2F12", "space_group": "P4/mbm", "property": "band gap", "method": {"name": "HSE06, without phonons or spin–orbit coupling, but for the values that name the coupling", "program": "dft"}, "structure": {"cell": {"a": 9.624, "c": 5.755}, "sites": [["Ba", "2a", 0, 0, 0], ["Ba", "4h", 0.1785, 0.6785, 0.5], ["Y", "4g", 0.3661, 0.8661, 0], ["F", "4f", 0, 0.5, 0.2332], ["F", "4g", 0.198, 0.698, 0], ["F", "16l", 0.0608, 0.2189, 0.2622]], "relaxed_in": "r²SCAN", "starting_structure": "a calculated one from the Materials Project"}, "values": {"band_gap_eV": 9.4, "gap_type": "direct", "valence_top_at": "Γ", "conduction_bottom_at": "Γ", "least_direct_gap_eV": 9.4, "band_gap_with_spin_orbit_eV": 9.39}, "ground_state": {"method": "r²SCAN", "program": "dft", "energy_above_hull_meV_per_atom": 30, "band_gap_eV": 8.03, "magnetic_order": "none"}, "notes_on_the_results": {"notes": ["The gap with spin–orbit coupling is HSE06's, less the 0.01 eV that the coupling takes from the gap in r²SCAN on this structure."], "on_the_method": {"known_error": "In our tests on 19 halides to which it gave over 6 eV, HSE06 was 2 eV narrower than the measured gap on average."}}, "run_times": {"this_property": ["HSE06 single point with band energies (34 atoms, 12 k-points, bands at 4 k-points): 34 s on 16 vCPUs (AMD EPYC).", "r²SCAN+SOC single point with band energies (34 atoms, 16 k-points, with a search for the band edges over many further k-points): 43 s on 16 vCPUs (AMD EPYC).", "Together these used 21 vCPU-minutes.", "Of these, the runs added for a study of the band edges with spin–orbit coupling (methods run: r²SCAN+SOC) used 11 vCPU-minutes.", "A calculation may also rest on runs that weren't added for it."]}}